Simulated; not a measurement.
{"formula": "RbPaBr5", "space_group": "C2/c", "property": "altermagnetism and spin splitting", "method": {"name": "r²SCAN+rVV10", "program": "dft", "known_error": "Its classing of a given order agreed with a second analysis for all 137 antiferromagnets in our tests, and r²SCAN overstated the largest splitting by 40% in the one metal that we set against photoemission (Yang et al., arXiv:2405.12575)."}, "notes": ["These values belong to the calculated collinear order, which may well not be the real one, and another order would have others.", "In the calculated order, spins are opposed in all of the Pa–Pa pairs at 5.84 Å and in none at 7.32 Å. The real crystal's pattern can be another.", "The splittings leave out spin–orbit coupling, and are between each band and the same band of the other spin at its k-point. A mean splitting is over a mesh of 251 k-points that is skewed to keep off the planes where symmetry allows no splitting. Bands are paired in order of energy, which understates a splitting where they cross.", "The remaining notes are on the crystal's structure and ground state.", "Few compounds of Pa have been made, so a missing competing phase is likelier than usual.", "A partly filled 5f shell has several states in r²SCAN, and a calculation can end in one that is up to 0.1 eV per atom above the lowest, with another gap and another ranking of the magnetic orders.", "The moments on protactinium are the spins alone, without the orbital moment, which opposes the spin and is usually as large or larger. The real moments on protactinium, and their order, may be quite different, or they may vanish.", "r²SCAN puts the filled 5f levels of protactinium too high and the empty ones too low, so the real gap may be much wider than r²SCAN's, as it was by 1.5 to 2 eV in our tests of three dioxides.", "With spin–orbit coupling a gap in r²SCAN+rVV10 is usually too narrow, so it needn't be nearer the real one than the gap without.", "r²SCAN+rVV10 can choose the wrong magnetic order, or give one to a crystal that really has none."], "caution": "Some of these results are doubtful; see the notes after them.", "values": {"is_altermagnet": true, "largest_spin_moment_within_a_sphere_μB": 0.96, "wave_type": "d", "mean_splitting_in_the_top_1_eV_of_filled_states_eV": 0.002, "mean_splitting_in_the_bottom_1_eV_of_empty_states_eV": 0.006, "largest_splitting_in_those_filled_states_eV": 0.005, "is_clearly_below_other_sorts_of_order": false, "best_other_order_less_best_altermagnet_meV_per_magnetic_atom": 0.0}, "structure": {"cell": {"a": 12.444, "b": 7.704, "c": 11.69, "beta": 114.33}, "sites": [["Rb", "4e", 0, 0.5031, 0.25], ["Pa", "4a", 0, 0, 0], ["Br", "4e", 0, 0.0378, 0.25], ["Br", "8f", 0.1207, 0.3113, 0.04], ["Br", "8f", 0.2042, 0.1827, 0.6203]], "relaxed_in": "r²SCAN+rVV10", "starting_structure": "a calculated one from the Alexandria database"}, "ground_state": {"method": "r²SCAN+rVV10", "program": "dft", "energy_above_hull_meV_per_atom": 59, "magnetic_order": "antiferromagnetic", "kind_of_order_is_decided_in_this_method": false}, "notes_on_the_results": {"notes": ["It is an altermagnet, of d-wave type. No translation or inversion takes one spin's atoms to the other's, but a twofold rotation does. So the two spins' bands are split, with a sign that changes across two surfaces through Γ. Of the orders that were searched, the best that isn't an altermagnet lies within 0.5 meV per Pa of it, which is too close to rank. That compares the best order of each sort on the structure and k-points of the search's rougher runs, and so leaves out what each gains by relaxing. An order that alternates from cell to cell is no altermagnet. For each of the 5 distinct ways to double the cell, the one that is most like this order was also run, with no atom moved from this order's own relaxed structure. The lowest of those, which alternates across the (110) planes, lies within 0.5 meV per Pa of it, which is too close to rank. The energy that is given for the best other order counts the lowest of the doubled cells too.", "The remaining notes are on the crystal's structure and ground state.", "The crystal's relaxation moved far from the starting structure.", "The magnetic order is undecided, since the lowest states are too close to rank with confidence.", "The gap depends on the order: in r²SCAN+rVV10 and on the same k-points, another state, with a net moment of 1.0 μB per formula unit, has a gap that is 0.11 eV narrower."]}, "run_times": {"this_property": ["r²SCAN+rVV10 single point with band energies (14 atoms, 75 k-points, bands at 125 k-points, spin-polarised): 39 s on 16 vCPUs (Intel Xeon).", "r²SCAN+rVV10 single point, 6 runs (spin-polarised): from 32 s to 68 s (both of those: 28 atoms, 32 k-points) on 16 vCPUs (Intel Xeon), summing to 4.8 min.", "Together these used 87 vCPU-minutes."]}}